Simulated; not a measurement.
{"material": "amorphous Si₆₄Al₂₈P₈ oxide", "family": "silicate glasses and oxynitrides", "design": {"base": "Si", "second": "Al", "second_percent": 28, "third": "P", "third_percent": 8, "fourth": null, "fourth_percent": 0, "nitrogen": 0}, "nominal_atomic_percent": {"Al": 9.66, "O": 65.52, "P": 2.76, "Si": 22.07}, "method": "One cell of this glass, which learned potentials quenched from the melt and DFT then relaxed. One cell's values scatter about the glass's. Springs kept the hot anions from pairing. So fast a quench leaves more disorder than a real glass has, and the composition may really crystallise or unmix. VASP then calculated the cells in r²SCAN+rVV10 at one k-point, without spin. A cell counts as relaxed if no force is over 0.15 eV/Å. A learned potential proposes how the ions follow a strain or a field, and directions in which it slides are pinned. That can leave one cell's modulus a fifth too high. The moduli are Voigt's averages, an upper bound. Neighbours are counted within 1.32 times the cation's usual distance to its three nearest anions, and their means are over the cations. The mean bond length averages each kind of bond's median. The formation energy is from the elements' crystals and molecules, whose runs had their own cutoff and k-meshes, with no correction. The electrons' responses are plain r²SCAN's. The spectrum is of independent electrons on a finer mesh, with the empty bands raised by HSE06's shift. Tauc's line is fitted where α is 30,000 to 200,000 per cm, and no gap is given where it ends well below the cells' lowest transitions. The index is at 633 nm, from ε∞ in a finite field, with that spectrum's dispersion.", "check_against_measurements": {"summary": "Against measurements on dense films and bulk glasses of oxides and oxynitrides, this method's mean error, and its root-mean-square error in a change, were: density 1% low and 5% (45 cases); Young's modulus 18% low and 21% (29 cases); index 1% high and 3% (34 cases); dielectric constant κ 3% low and 37% (76 cases); Tauc gap 13% low and 23% (31 cases, and 1 with no value). Over amorphous materials of all sorts, they were 1% high and 2% for 50 bond lengths, and 1% high and 13% for 53 coordination numbers. No formation energy or thermal conductivity was compared.", "properties": {"density": {"bar": "met", "least_change_taken_as_resolved": "12%"}, "Young's modulus": {"bar": "missed, with an error in a change of 21% (23% among films), against a bar of 11% and 64% for predicting no change", "least_change_taken_as_resolved": "26%"}, "refractive index": {"bar": "missed, with an error in a change of 4.1% among films, against a bar of 3.5% and 19% for predicting no change", "least_change_taken_as_resolved": "7%"}, "dielectric constant κ": {"bar": "missed, with an error in a change of 37% (45% among films), against a bar of 15% and 90% for predicting no change", "least_change_taken_as_resolved": "57%"}, "Tauc gap": {"bar": "missed, with an error in a change of 23%, against a bar of 9% and 39% for predicting no change", "least_change_taken_as_resolved": "26%"}, "mean bond length": {"bar": "missed, with an error in a change of 2.7% among films, against a bar of 2% and 22% for predicting no change", "least_change_taken_as_resolved": "4%"}, "mean coordination number": {"bar": "missed, with an error in a change of 13% (15% among films), against a bar of 10% and 69% for predicting no change", "least_change_taken_as_resolved": "17%"}}}, "atoms_in_the_cell": {"Al": 10, "O": 64, "P": 2, "Si": 22}, "density_g_per_cm3": 2.505, "youngs_modulus_gpa": 78.25, "mean_coordination": 4.059, "mean_bond_length_angstrom": 1.662, "formation_energy_ev_per_atom": -2.974, "static_dielectric_constant": 5.592, "refractive_index": 1.528, "tauc_gap_ev": 6.99, "bulk_modulus_gpa": 49.817, "shear_modulus_gpa": 31.598, "electronic_dielectric_constant": 2.309, "hse06_gap_between_levels_at_gamma_ev": 6.281, "failures": [], "structure_from_the_learned_potential": {"cubic_cell_side_angstrom": 10.94, "positions_angstrom": {"Al": [[4.693, 6.574, 6.281], [8.094, 0.542, 8.36], [0.771, 4.293, 3.254], [5.955, 4.087, 5.851], [8.041, 3.035, 3.46], [1.151, 7.333, 4.461], [1.628, 1.34, 10.782], [6.729, 1.39, 6.044], [10.016, 7.551, 0.124], [9.218, 0.305, 4.387]], "O": [[9.374, 9.555, 3.687], [0.783, 7.23, 10.915], [2.366, 5.399, 9.865], [8.909, 6.1, 5.66], [9.895, 8.87, 1.256], [2.932, 0.662, 0.726], [0.164, 5.825, 4.082], [0.872, 10.36, 7.051], [6.854, 9.417, 9.406], [6.981, 8.984, 2.685], [9.244, 4.304, 3.635], [0.342, 4.437, 1.608], [5.053, 0.453, 9.958], [6.734, 3.235, 10.608], [7.655, 0.383, 5.008], [2.913, 1.103, 7.382], [2.192, 8.221, 7.762], [1.314, 4.274, 7.951], [10.731, 0.862, 5.073], [5.107, 4.833, 0.876], [2.464, 9.266, 5.287], [2.696, 6.584, 4.841], [0.356, 1.885, 7.68], [0.235, 10.855, 2.562], [8.809, 7.01, 3.251], [4.311, 6.696, 7.945], [6.365, 6.022, 5.859], [2.959, 6.331, 1.281], [5.04, 2.225, 6.087], [4.993, 2.072, 1.124], [8.294, 1.376, 9.96], [4.352, 9.146, 3.399], [5.223, 10.303, 1.295], [6.88, 3.445, 2.286], [3.282, 7.815, 10.103], [9.16, 8.004, 9.674], [8.907, 10.032, 8.005], [4.431, 9.401, 8.345], [8.211, 1.882, 7.202], [6.878, 4.074, 7.344], [9.35, 5.973, 0.564], [0.841, 8.318, 3.08], [9.175, 1.571, 2.942], [4.632, 5.748, 3.242], [1.401, 0.289, 9.454], [4.535, 10.809, 5.496], [2.471, 4.255, 3.569], [0.022, 4.46, 10.0], [9.744, 3.966, 6.943], [0.678, 2.401, 3.214], [0.836, 3.293, 5.526], [2.555, 1.448, 4.879], [6.381, 0.345, 7.729], [0.147, 1.695, 0.713], [7.1, 3.01, 4.962], [8.64, 3.694, 9.135], [5.256, 7.556, 1.439], [0.357, 7.988, 5.866], [7.684, 7.587, 7.617], [7.575, 8.299, 5.151], [4.3, 4.836, 5.607], [2.039, 2.938, 10.007], [4.838, 8.195, 5.759], [9.086, 3.33, 0.53]], "P": [[1.462, 4.235, 9.508], [8.179, 2.851, 10.322]], "Si": [[4.065, 9.323, 4.981], [4.511, 0.617, 0.552], [3.447, 5.286, 4.252], [1.416, 0.642, 7.927], [1.432, 8.949, 6.548], [0.285, 3.356, 7.048], [8.112, 8.432, 3.655], [1.004, 1.842, 4.757], [8.321, 3.479, 7.542], [10.693, 1.414, 2.208], [5.865, 3.415, 1.081], [9.446, 5.813, 4.165], [5.615, 10.341, 8.864], [5.426, 8.993, 2.199], [4.521, 6.13, 1.671], [10.679, 9.307, 2.544], [2.275, 6.785, 10.822], [3.747, 1.202, 5.989], [7.642, 7.013, 6.132], [8.203, 8.73, 8.676], [10.169, 4.641, 0.514], [3.602, 8.011, 8.525]]}}, "structure_relaxed_by_dft": {"cubic_cell_side_angstrom": 10.938, "positions_angstrom": {"Al": [[4.711, 6.571, 6.291], [8.084, 0.538, 8.355], [0.79, 4.29, 3.243], [5.938, 4.07, 5.861], [8.032, 3.022, 3.468], [1.144, 7.313, 4.452], [1.629, 1.346, 10.782], [6.717, 1.388, 6.045], [10.004, 7.547, 0.125], [9.213, 0.304, 4.391]], "O": [[9.383, 9.553, 3.689], [0.772, 7.217, 10.923], [2.359, 5.397, 9.874], [8.918, 6.098, 5.667], [9.88, 8.863, 1.259], [2.924, 0.67, 0.745], [0.168, 5.805, 4.082], [0.864, 10.358, 7.047], [6.857, 9.442, 9.399], [6.993, 8.985, 2.686], [9.232, 4.287, 3.646], [0.334, 4.445, 1.61], [5.034, 0.458, 9.957], [6.741, 3.222, 10.608], [7.646, 0.384, 5.003], [2.9, 1.105, 7.379], [2.19, 8.215, 7.75], [1.317, 4.273, 7.955], [10.724, 0.866, 5.068], [5.12, 4.84, 0.867], [2.472, 9.278, 5.289], [2.697, 6.586, 4.818], [0.348, 1.886, 7.689], [0.243, 10.852, 2.549], [8.818, 7.002, 3.253], [4.315, 6.693, 7.953], [6.369, 6.013, 5.856], [2.964, 6.334, 1.288], [5.032, 2.235, 6.098], [4.99, 2.08, 1.125], [8.295, 1.373, 9.948], [4.37, 9.145, 3.405], [5.232, 10.312, 1.3], [6.887, 3.438, 2.283], [3.267, 7.822, 10.102], [9.155, 8.015, 9.673], [8.894, 10.027, 7.977], [4.426, 9.401, 8.339], [8.199, 1.882, 7.202], [6.869, 4.077, 7.347], [9.328, 5.973, 0.552], [0.84, 8.312, 3.08], [9.172, 1.568, 2.943], [4.649, 5.746, 3.239], [1.397, 0.282, 9.463], [4.544, 10.812, 5.505], [2.488, 4.247, 3.555], [0.022, 4.452, 9.999], [9.742, 3.96, 6.935], [0.679, 2.404, 3.21], [0.848, 3.291, 5.526], [2.56, 1.445, 4.867], [6.365, 0.361, 7.726], [0.144, 1.698, 0.707], [7.085, 3.006, 4.966], [8.636, 3.687, 9.128], [5.266, 7.563, 1.437], [0.358, 7.984, 5.852], [7.666, 7.585, 7.619], [7.59, 8.296, 5.152], [4.301, 4.839, 5.606], [2.036, 2.937, 10.004], [4.841, 8.191, 5.77], [9.085, 3.325, 0.523]], "P": [[1.46, 4.233, 9.511], [8.183, 2.847, 10.313]], "Si": [[4.074, 9.323, 4.986], [4.505, 0.625, 0.559], [3.455, 5.286, 4.244], [1.406, 0.636, 7.934], [1.431, 8.95, 6.537], [0.289, 3.356, 7.047], [8.125, 8.428, 3.655], [1.006, 1.841, 4.75], [8.315, 3.481, 7.533], [10.69, 1.414, 2.203], [5.871, 3.416, 1.078], [9.448, 5.796, 4.169], [5.602, 10.35, 8.861], [5.437, 8.999, 2.198], [4.533, 6.134, 1.667], [10.68, 9.305, 2.54], [2.27, 6.785, 10.829], [3.742, 1.205, 5.989], [7.643, 7.007, 6.135], [8.196, 8.731, 8.668], [10.16, 4.644, 0.513], [3.595, 8.01, 8.523]]}}, "run_times": ["melt and quench on the learned potential PET-MAD-S 1.6 (with VASP's single points, to correct its pressure), 6 runs (96 to 99 atoms): 5,281 to 7,601 s each on 4 vCPUs (AMD EPYC).", "r²SCAN+rVV10 relaxation in VASP, 6 runs (96 to 99 atoms): 255 to 454 s each on 16 vCPUs (AMD EPYC, Intel Xeon).", "r²SCAN response to a field in VASP, 4 runs (96 to 99 atoms): 891 to 1,230 s each on 16 vCPUs (AMD EPYC, Intel Xeon).", "r²SCAN response to a field in VASP (again, by damped steps, as the Born charges had missed their sum rule), 2 runs (96 to 99 atoms): 1,555 to 1,856 s each on 16 vCPUs (AMD EPYC).", "r²SCAN+rVV10 force constants in VASP, 4 runs (96 to 99 atoms): 343 to 610 s each on 16 vCPUs (AMD EPYC, Intel Xeon).", "r²SCAN+rVV10 elastic constants in VASP, 6 runs (96 to 99 atoms): 716 to 1,151 s each on 16 vCPUs (AMD EPYC).", "HSE06 levels in VASP, 4 runs (96 to 99 atoms): 100 to 145 s each on 16 vCPUs (AMD EPYC, Intel Xeon).", "r²SCAN optical spectrum in VASP, 4 runs (96 to 99 atoms): 301 to 596 s each on 16 vCPUs (AMD EPYC, Intel Xeon)."]}